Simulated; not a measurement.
{"material": "amorphous Si₇₉Al₂₁ oxynitride with 51% N", "nominal_atomic_percent": {"Al": 8.37, "N": 30.68, "O": 29.48, "Si": 31.47}, "how_its_cells_were_made": "The learned potential PET-MAD-S 1.6 cooled 6 melts of about 98 atoms (starting temperature 3900 to 4300 K) at 85 to 95 K/ps, with its pressure corrected to DFT's, to 45% of their starting temperature, and then to 300 K in a few ps. VASP, in r²SCAN+rVV10 without spin, then relaxed each glass's atoms and volume at 0 K. Springs kept the hot anions from pairing. So fast a quench leaves more disorder than a real glass has, and the composition may really crystallise or unmix.", "cell": "Number 3 of 6. One cell's values scatter about the glass's.", "atoms_in_the_cell": {"Al": 9, "N": 31, "O": 29, "Si": 31}, "structure": {"method": "A learned potential's quench, last relaxed in r²SCAN+rVV10 by our DFT code.", "cubic_cell_side_angstrom": 10.507, "positions_angstrom": {"Al": [[8.16, 3.89, 3.73], [6.9, 1.52, 5.17], [3.98, 7.52, 6.24], [3.61, 4.58, 7.2], [7.4, 1.3, 2.17], [9.89, 0.2, 3.63], [9.01, 7.03, 0.35], [4.25, 2.63, 1.59], [0.2, 5.23, 1.89]], "N": [[9.95, 0.78, 9.62], [0.99, 5.48, 6.06], [7.25, 8.16, 3.12], [5.73, 0.87, 6.63], [0.67, 6.18, 8.89], [9.35, 5.16, 0.08], [4.64, 0.6, 9.27], [2.64, 7.55, 4.92], [1.71, 9.88, 6.36], [0.06, 9.11, 4.34], [3.37, 4.73, 5.14], [5.57, 8.4, 5.63], [9.22, 6.61, 4.77], [4.81, 4.08, 2.58], [9.35, 5.1, 7.62], [3.09, 5.11, 8.96], [1.94, 1.42, 8.42], [2.75, 10.15, 3.89], [10.46, 7.88, 6.88], [7.91, 2.84, 6.31], [2.83, 1.69, 5.67], [3.31, 2.77, 10.51], [7.19, 5.42, 3.47], [3.31, 10.04, 1.08], [9.15, 2.99, 8.8], [1.0, 5.44, 3.53], [4.13, 2.88, 7.68], [5.8, 9.17, 0.44], [2.74, 7.64, 7.66], [6.54, 9.16, 8.23], [8.01, 2.35, 0.71]], "O": [[8.17, 8.9, 5.83], [3.25, 2.36, 3.19], [5.14, 2.75, 5.03], [9.3, 8.48, 9.92], [1.08, 9.34, 8.9], [2.57, 7.53, 10.32], [8.96, 1.01, 4.99], [6.47, 0.14, 4.08], [9.69, 3.74, 4.8], [4.82, 5.93, 6.94], [0.7, 9.38, 0.84], [6.76, 4.5, 8.21], [1.62, 4.85, 0.9], [0.88, 3.53, 9.37], [7.3, 7.44, 0.41], [5.42, 1.21, 1.43], [9.27, 4.06, 2.3], [9.38, 6.75, 2.08], [5.33, 6.65, 1.83], [6.86, 4.69, 0.96], [8.76, 0.24, 2.34], [0.19, 1.92, 6.82], [7.28, 2.43, 3.54], [2.47, 8.07, 2.27], [7.27, 1.05, 8.94], [0.76, 1.38, 3.82], [5.66, 6.83, 9.21], [5.0, 8.9, 2.93], [7.24, 6.85, 7.18]], "Si": [[2.35, 6.63, 8.99], [10.14, 4.74, 9.15], [4.13, 3.68, 4.07], [8.48, 1.7, 9.76], [10.4, 9.66, 9.96], [1.76, 1.0, 6.79], [1.74, 9.04, 4.79], [1.38, 8.67, 7.48], [6.39, 8.21, 9.67], [6.0, 5.23, 2.24], [6.12, 5.96, 7.93], [2.18, 8.73, 0.78], [4.78, 0.03, 0.38], [2.36, 4.15, 10.17], [2.15, 5.89, 4.74], [0.3, 2.02, 8.73], [9.63, 8.19, 5.43], [3.53, 1.93, 9.0], [10.39, 5.3, 4.79], [6.17, 9.07, 4.17], [6.2, 8.04, 1.72], [6.02, 0.33, 8.2], [4.45, 1.94, 6.32], [8.32, 4.0, 0.9], [9.42, 2.33, 5.77], [0.08, 6.24, 7.29], [6.89, 8.38, 6.72], [8.17, 3.86, 7.63], [2.33, 1.28, 4.07], [3.44, 9.32, 2.65], [8.24, 6.78, 3.36]]}}, "density": {"method": "The volume that VASP's r²SCAN+rVV10 gave after the learned potential's quench.", "known_error": "It was 4% from the measured density (root mean square) in 45 oxide glasses and dense films.", "g_per_cm3": 2.88}, "thermal_conductivity": {"method": "Calculated by the harmonic theory of Allen and Feldman, in r²SCAN+rVV10 without spin, by our plane-wave PAW DFT code. That relaxed the cell's atoms again at its volume, to 0.003 eV/Å, and found its force constants by perturbation theory, at 500 eV and Γ. They were interpolated to 4×4×4 wavevectors, with the long-ranged forces of the Born charges. A mode's diffusivity sums its couplings to the others by the heat flux, and we gave that sum's delta function a Gaussian's standard deviation of 1.7 meV, which is four spacings of the lower half of the modes. The modes have Bose–Einstein statistics, and the structure is frozen at every temperature. Anharmonicity, the long free paths of sound waves, any electrons' heat and a film's interfaces are left out.", "known_error": "It usually reads low, and it failed its check on films. For about 55 bulk oxide glasses at room temperature, it gave a median 0.8 of the measured value, and 0.65 to 1.1 for eight in ten. About a quarter of those were measured as diffusivities, which we multiplied by our own heat capacities. For 19 oxide and nitride films the median was 0.8 too, but that range was 0.5 to 1.6, and it predicted the changes between one laboratory's films no better than assuming none. In–Zn and In–Ga–Zn oxides read 0.45 to 0.75, and no oxide of Hf or Zr could be checked. Other temperatures are nearly unchecked, and the cold values can be much lower still, as Si₃N₄'s was at 100 K.", "cautions": ["Some of these results are doubtful; see the notes after them."], "at_300_k_w_per_m_k": 1.22, "along_x_y_and_z_at_300_k_w_per_m_k": [1.15, 1.27, 1.25], "by_temperature_w_per_m_k": {"100 K": 0.469, "150 K": 0.741, "200 K": 0.949, "250 K": 1.1, "300 K": 1.22, "400 K": 1.38, "500 K": 1.48, "600 K": 1.54}, "notes_on_the_results": {"cautions": ["In this cell, halving or doubling the Gaussian changes the value at 100 K by 13%."]}}, "dielectric_response": {"method": "Perturbation theory in r²SCAN+rVV10 by our DFT code, on a shifted 2×2×2 mesh, with the ions' part from the harmonic modes at Γ. One soft mode can dominate that part in a cell.", "known_error": "These weren't themselves checked against measurements. In 356 oxide cells both constants were a median 2% above those of a method in VASP, whose static constant erred by about 25% against measured oxides. That one was 1.6 to 1.8 times too high for five of nine films with much La or Zr, and only 0.4 to 0.6 of the four highest measured constants, those of Nb₂O₅, SrTa₂O₆, LaLuO₃ and a bismuth borate.", "electronic_dielectric_constant": 3.25, "static_dielectric_constant": 7.14, "mean_born_charges_e": {"Al": 2.9, "N": -2.24, "O": -1.92, "Si": 3.19}}, "run_times": ["r²SCAN+rVV10 relaxation, perturbation theory with a field and Allen–Feldman sums in our DFT code (100 atoms): 352 s on 16 vCPUs (AMD EPYC)."]}